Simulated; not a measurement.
{"formula": "ScRu2Al", "space_group": "P4/mmm", "property": "surface energy and work function", "of": {"face": "(0 0 1)", "terminations": ["ScAl, with 2 Ru at 1.57 Å beneath it as cut", "2 Ru, with ScAl at 1.57 Å beneath it as cut"]}, "method": {"name": "r²SCAN on a slab", "program": "dft", "known_error": "In our r²SCAN tests, work functions were 0.2 eV too low on average and up to 0.7 (37 faces of 16 crystals), and five elements' mean surface energies within 21% of measurement; compounds' are untested."}, "notes": ["The surface stress is rough: in our test on one face of a metal, it went from 0.8 to 1.9 N/m with the mesh and the thickness.", "The slab's two sides differ, so its energy and stress are their means, and any pair of numbers is in the order of the terminations.", "The slab is bare and stoichiometric. A learned potential (PET-OMat) chose its cut and starting positions, from which r²SCAN relaxed it, with its middle held. A reconstruction may have been missed, and no other thickness was tried."], "caution": "The crystal's structure or ground state is in some doubt; see the notes after the results.", "structure": {"cell": {"a": 4.336, "c": 3.136}, "sites": [["Sc", "1a", 0, 0, 0], ["Ru", "2e", 0, 0.5, 0.5], ["Al", "1c", 0.5, 0.5, 0]], "relaxed_in": "r²SCAN", "starting_structure": "a calculated one from the Alexandria database", "slab": {"atoms": 20, "thickness_A": 15.7, "surface_cell": {"a": 4.34, "b": 4.34, "gamma": 90.0}}}, "values": {"mean_surface_energy_J_per_m2": 2.24, "work_function_eV": [2.59, 4.54], "mean_tensile_surface_stress_averaged_over_directions_N_per_m": -0.2, "outer_atoms_move_out_from_slab_middle_A": [{"Sc": 0.0, "Al": -0.35}, {"Ru": {"least": -0.11, "greatest": 0.0}}]}, "ground_state": {"method": "r²SCAN", "program": "dft", "energy_above_hull_meV_per_atom": 8, "magnetic_order": "none"}, "notes_on_the_results": {"notes": ["The cut breaks 21.3 Ru–Al (2.68 Å), 21.3 Sc–Ru (2.68 Å), 10.6 Ru–Ru (3.14 Å), 5.3 Al–Al (3.14 Å) and 5.3 Sc–Sc (3.14 Å) bonds per nm², for the two new faces together.", "Another cut of this face gives 2.29 J/m².", "The remaining notes are on the crystal's structure and ground state.", "Learned potentials relaxed some other structures of this formula and put them higher, and DFT didn't calculate them, so one may still be lower."]}, "run_times": {"this_property": ["The learned potential PET-OMat, first guess at the structure, which DFT may not use (4 atoms): 11 s on 4 vCPUs (Intel Xeon).", "The learned potential PET-OMat, screening and relaxations of candidate slabs, 3 runs (at most 112 atoms): from 29 s (1 face) to 1.7 min (13 faces) on 16 vCPUs (AMD EPYC), summing to 2.7 min.", "r²SCAN relaxation in a fixed cell, 4 runs (cell with vacuum): from 44 s (28 atoms, 49 k-points, 5 steps) to 97 s (20 atoms, 81 k-points, 6 steps) on 16 vCPUs, summing to 4.0 min.", "r²SCAN single point, 5 runs: from 17 s (8 atoms, 1,911 k-points) to 77 s (28 atoms, 121 k-points, cell with vacuum) on 16 vCPUs, summing to 3.9 min.", "r²SCAN single point, 3 runs (4 atoms): from 13 s (3,549 k-points) to 35 s (3,630 k-points) on 4 vCPUs (Intel Xeon), summing to 69 s.", "Together these used 2.9 vCPU-hours.", "These runs were for 4 cuts of its faces together."]}}